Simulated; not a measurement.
{"formula": "YCuSe2", "space_group": "P2/m", "property": "point defect", "of": {"defect": "Mg on Y's site", "site": ["Y", "1a", 0, 0, 0]}, "method": {"name": "HSE06 supercell at one k-point, with the atoms held where r²SCAN left them after a search in PBEsol, and corrected for its size", "program": "VASP 6.6.1, with our DFT code for the band gap and the permittivities, and pydefect 0.10.1 for the correction"}, "notes": ["Charges from +1 to −1 were calculated, in a supercell of 48 atoms whose images lie 9.5 Å apart. There, at one mean-value k-point, away from Γ, VASP relaxed nine defect structures with PBEsol, and then, with r²SCAN, the best at each charge that the defect held. A relaxation stops, often at its first step in the second functional, once it is predicted to gain under 4 meV more in the first or 8 meV in the second, and that gain is counted. One that runs out of steps may have up to 50 meV left. The size correction (after Kumagai and Oba) uses a static permittivity of 11.6 to 17.1 by axis. Of two sites it is on the one that is lowest at a charge of −1, by 0.10 eV in PBEsol. Its other charges were started only there, and on another site its levels may differ.", "Only the nearest neighbours are listed, so longer bonds may be left out.", "A shallow level's depth isn't the hybrid's own, since the model takes its mass and permittivity from the study in r²SCAN.", "The remaining notes are on the crystal's structure and ground state.", "r²SCAN puts Cu's and Ag's filled d levels too high, so such a compound's gap is typically 0.6 to 1.1 eV too narrow, and can close."], "caution": "Some of these results are doubtful; see the notes after them.", "values": {"host_band_gap_eV": 1.61, "stable_charges": [0, -1], "transition_levels": [{"charges": "0/-1", "above_valence_band_eV": 0.03, "below_conduction_band_eV": 1.58, "kind": "shallow acceptor"}]}, "structure": {"cell": {"a": 6.448, "b": 4.07, "c": 7.048, "beta": 91.22}, "sites": [["Y", "1a", 0, 0, 0], ["Y", "1f", 0, 0.5, 0.5], ["Cu", "2m", 0.3663, 0, 0.3397], ["Se", "2m", 0.2532, 0, 0.6718], ["Se", "2n", 0.2557, 0.5, 0.1711]], "relaxed_in": "r²SCAN", "starting_structure": "a calculated one from the Alexandria database"}, "ground_state": {"method": "r²SCAN", "program": "our DFT code", "energy_above_hull_meV_per_atom": 7, "magnetic_order": "none"}, "notes_on_the_results": {"notes": ["VASP then ran HSE06 on two of the defect's structures and on the perfect cell, with the atoms held. Those are the states that were stable in r²SCAN or might become so, and the hybrid hasn't tested any other charge. The valence-band top is the perfect cell's highest level, moved by r²SCAN's step from its k-point to the true top, and the gap of 1.6 eV is HSE06's by our DFT code.", "As the Fermi level rises through the gap, the defect's charge goes from 0 to −1. (0/−1) is shallow: no deeper state of its hole was found, and a hydrogen-like model with a calculated band mass of 0.5 free-electron masses binds it by roughly 0.03 eV. No positive state was found to be stable in the gap.", "Counting from the valence-band top, the study from r²SCAN's energies, in the same gap, has (0/−1) shallow, about 0.03 eV from the valence-band top by a hydrogen-like model.", "At a charge of −1, it has 6 Se at 2.81 Å and 2 Cu at 3.36 Å, where Y had 6 Se at 2.87 Å and 2 Cu at 3.33 Å.", "In HSE06 some of the charge is in a band at a charge of 0, so that state is left out.", "These further numbers aren't settled. A state at a charge of 0 isn't counted, since some of the charge is in a band. If it is counted, then by HSE06's own states, at 0 and −1, (0/−1) lies 0.14 eV above the valence-band top. The energy of so spread a hole depends on the cell. At its one k-point, the perfect crystal's highest filled level lies 0.14 eV below the valence-band top, and the hole gains up to 0.12 eV by exchange with itself.", "Another form of this crystal is 4 meV per atom lower, so this one may be unstable to a distortion that this supercell can't hold."], "on_the_method": {"known_error": "Only two deep acceptors' levels were checked, which were 0.06 and 0.13 eV deeper than measured."}}, "run_times": {"this_property": ["Our DFT code, r²SCAN single point (8 atoms, 48 k-points): 9 s on 4 vCPUs (Intel Xeon).", "Our DFT code, HSE06 single point with band energies (8 atoms, 105 k-points, bands at 3 k-points): 3.4 min on 16 vCPUs (Intel Xeon).", "Our DFT code, r²SCAN single point with band energies (8 atoms, 96 k-points, bands at 4 k-points): 24 s on 4 vCPUs (Intel Xeon).", "Our DFT code, r²SCAN DFPT Γ-point phonons, permittivity and Born charges with their ground state (8 atoms, 128 k-points, 432-point k-mesh for the density and further k-points of its own for the field's response): 4.1 min on 16 vCPUs (Intel Xeon).", "pydefect, finite-size charge corrections, 9 runs: 2 to 3 s each on 4 vCPUs (AMD EPYC), summing to 21 s.", "Its runs, timed or not, include those on the perfect crystal, and the semilocal search for the defect's structures."]}}